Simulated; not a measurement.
{"formula": "Ba8Ga2Sn", "space_group": "C2/m", "property": "plasma frequency and Fermi velocity", "method": {"name": "r²SCAN", "program": "The DFT code and BoltzTraP2 26.3.1", "known_error": "In our tests on 28 metals, its plasma frequencies missed the measured ones by 13% in the median and were mostly too high, most of all in the magnets Fe and FeSn, at 1.7 and 2.6 times the measured."}, "notes": ["BoltzTraP2 interpolated the bands from 2684 irreducible k-points. The sums over the Fermi surface are at 300 K, without spin–orbit coupling. The plasma frequency is Drude's, unscreened. All electrons are taken to have one mean free path λ, which isn't calculated. Correlations that make electrons heavier are left out.", "These are the figures of the magnetic order that is given, and can change much with that order."], "caution": "The crystal's structure or ground state is in some doubt; see the notes after the results.", "structure": {"cell": {"a": 20.886, "b": 5.889, "c": 8.451, "beta": 110.37}, "sites": [["Ba", "4i", 0.0987, 0, 0.4494], ["Ba", "4i", 0.1721, 0, 0.962], ["Ba", "4i", 0.3018, 0, 0.6882], ["Ba", "4i", 0.4673, 0, 0.2137], ["Ga", "4i", 0.317, 0, 0.3081], ["Sn", "2a", 0, 0, 0]], "relaxed_in": "r²SCAN", "starting_structure": "a calculated one from the Alexandria database"}, "values": {"plasma_frequency_eV": 1.09, "rms_fermi_velocity_1e5_m_per_s": 2.15, "resistivity_times_mean_free_path_1e-16_ohm_m2": 97.3, "lowest_plasma_frequency_eV": 1.01, "highest_plasma_frequency_eV": 1.15, "resistivity_times_mean_free_path_along_best_axis_1e-16_ohm_m2": 86.4, "resistivity_times_mean_free_path_along_worst_axis_1e-16_ohm_m2": 108, "spin_polarisation_of_current_percent": 83}, "ground_state": {"method": "r²SCAN", "program": "dft", "energy_above_hull_meV_per_atom": 31, "magnetic_order": "ferromagnetic", "kind_of_order_is_decided_in_this_method": false}, "notes_on_the_results": {"notes": ["The plasma frequency is 1.15 eV normal to the ab plane, 1.10 along a and 1.01 along b, with a root mean square of 1.09.", "The resistivity times λ is 86.4 × 10⁻¹⁶ Ω m² normal to the ab plane, 99.9 along a and 108 along b, with a harmonic mean of 97.3.", "The mean plasma frequency is 1.04 eV for the majority spin and 0.31 eV for the minority spin, which add in squares. In these sums the two spins have 0.40 and 0.04 states per eV and atom, with root-mean-square velocities of 2.15 and 2.17 × 10⁵ m/s. With one relaxation time, the current's spin polarisation is 83%, in favour of the majority spin.", "The remaining notes are on the crystal's structure and ground state.", "DFT often gives a metal weak moments that the real one lacks, so this one's may not be real."]}, "run_times": {"this_property": ["r²SCAN single point with band energies, 11 runs (11 atoms, 200 k-points, spin-polarised): from 50 s (bands at 352 k-points) to 2.4 min (bands at 895 k-points) on 16 vCPUs (AMD EPYC), summing to 16 min.", "BoltzTraP2, band interpolation and Boltzmann transport, 5 runs (11 atoms, 15 bands): from 2 s (58 irreducible k-points) to 32 s (2,684 irreducible k-points) on 4 vCPUs (Intel Xeon), summing to 45 s.", "Together these used 4.4 vCPU-hours."]}}